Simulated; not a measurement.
{"formula": "Tl2VBr4", "space_group": "Pbam", "property": "relaxed structure and formation energy", "method": {"name": "r²SCAN+U+rVV10 (U = 1 eV on V)", "program": "our DFT code", "known_error": "On oxides and halides with a U in our tests, it missed measured formation enthalpies by 0.03 eV per atom and volumes by 2% on average. Its competing phases and elements may have used any of our builds. Put on one zero, their energies agreed within 0.13 meV per atom in nine of ten, but about one magnetic run in fifty ended in another state."}, "notes": ["A learned potential took the relaxation's first steps, and DFT finished it. No distortion of lower symmetry was looked for, except any that an order of spins or orbitals brings, so the crystal may be unstable against one.", "The values with spin–orbit coupling rest on a further run, with no atom moved and the spins started along c. All the others leave it out. In our tests on six compounds, our DFT code and VASP differed by 0.01 eV per atom on average in the coupling's effect on the formation energy.", "The hull is built from a list of measured and predicted phases of these elements, in the same method. Most of those were relaxed by a learned potential and then loosely by DFT, which in a few left the potential's cell as it was.", "The energies of the metals with a U, and of O₂, F₂ and Cl₂, each have a shift that is fitted to measured formation enthalpies.", "A label such as Br1 counts that element's sites, in the structure's order.", "The formation energy is relative to hcp Tl, V's fitted energy and solid Br₂.", "Our list of phases has no other structure of this formula, so none was compared.", "In our tests on five chlorides and bromides, the gap in r²SCAN with a U was up to 1.5 eV too narrow.", "With spin–orbit coupling a gap in r²SCAN+U+rVV10 is usually too narrow, so it needn't be nearer the real one than the gap without.", "r²SCAN+U+rVV10 can choose the wrong magnetic order, or give one to a crystal that really has none."], "caution": "Some of these results are doubtful; see the notes after them.", "structure": {"cell": {"a": 8.65, "b": 12.163, "c": 4.02}, "sites": [["Tl", "4g", 0.0732, 0.3352, 0], ["V", "2b", 0, 0, 0.5], ["Br", "4g", 0.1823, 0.0699, 0], ["Br", "4h", 0.1391, 0.808, 0.5]], "relaxed_in": "r²SCAN+U+rVV10 (U = 1 eV on V)", "before_relaxation": {"source": "a calculated one from the Alexandria database", "space_group": "Pbam", "cell": {"a": 8.721, "b": 12.637, "c": 4.108}, "sites": [["Tl", "4g", 0.0735, 0.3248, 0], ["V", "2b", 0, 0, 0.5], ["Br", "4g", 0.1784, 0.0646, 0], ["Br", "4h", 0.1358, 0.8151, 0.5]]}}, "values": {"formation_energy_eV_per_atom": -1.043, "energy_above_hull_meV_per_atom": 28, "band_gap_eV": 1.32, "gap_is_direct": false, "least_direct_gap_eV": 1.46, "density_g_per_cm3": 6.12, "volume_Å3_per_atom": 30.21, "magnetic_order": "ferromagnetic", "kind_of_order_is_decided_in_this_method": false, "net_moment_μB_per_formula_unit": 3.0, "formation_energy_with_spin_orbit_eV_per_atom": -0.993, "band_gap_with_spin_orbit_eV": 1.18, "dimensions_of_bonding": 3, "is_polar": false, "nearest_neighbours_Å": {"V–Br": 2.63, "Tl–Br": 3.22}, "neighbours": {"Tl": "7 Br at 3.22 to 3.57 Å", "V": "6 Br (2 at 2.63 and 4 at 2.69 Å) [VBr₆ octahedron, angles 83 to 97°]", "Br1": "2 V at 2.69 Å (97° apart) and 3 Tl (1 at 3.36, 1 at 3.55 and 1 at 3.57 Å)", "Br2": "1 V at 2.63 Å and 4 Tl (2 at 3.22 and 2 at 3.23 Å)"}, "lowest_mixture_of_other_formulas": [{"formula": "TlVBr3", "space_group": "Pnma", "share_of_atoms": 0.714, "formation_energy_eV_per_atom": -1.117, "structure_is_by_analogy": true}, {"formula": "TlBr", "space_group": "Pm-3m", "share_of_atoms": 0.286, "formation_energy_eV_per_atom": -0.954, "structure_is_from": "the Materials Project"}], "energy_above_that_mixture_meV_per_atom": 28}, "notes_on_the_results": {"notes": ["Through its 7 Br, Tl shares faces with 2 Tl, edges with 3 Tl and 4 V, and corners with 6 Tl and 2 V. Through its 6 Br, V shares edges with 8 Tl and 2 V, and corners with 4 Tl.", "The magnetic order is undecided, since the lowest states are too close to rank with confidence.", "The gap depends on the order: in r²SCAN+U+rVV10 and on the same k-points, another state, with opposed spins and no net moment, has a gap that is 0.14 eV wider.", "Occupations of the d shells' natural orbitals, out of 1 for each spin, with U = 1 eV on V: V, majority 0.99 × 3, 0.17, 0.16 and minority 0.13, 0.12, 0.03 × 2, 0.02.", "The band gap is indirect, from Γ to the zone-boundary point k = (0, 0, 0.5). Both edges of the gap belong to the majority spin. The least direct gap within one spin lies at the zone-boundary point k = (0, 0, 0.5). Here k is in the reciprocal axes of the conventional cell."]}, "run_times": {"relaxation_and_ground_state": ["The learned potential PET-OMat, first guess at the structure, which DFT may not use (14 atoms): 7 s on 4 vCPUs (AMD EPYC).", "Our DFT code, r²SCAN+U+rVV10 single point, 8 runs: from 10 s (14 atoms, 16 k-points, light settings) to 45 s (28 atoms, 8 k-points, spin-polarised, light settings) on 4 vCPUs (Intel Xeon), summing to 3.1 min.", "Our DFT code, r²SCAN+U+rVV10 single point, 2 runs (spin-polarised, light settings): 14 s (28 atoms, 15 k-points) and 26 s (56 atoms, 4 k-points) on 16 vCPUs (Intel Xeon).", "Our DFT code, r²SCAN+U+rVV10 relaxation, 5 runs (spin-polarised): from 9 s (14 atoms, 120 k-points, 2 steps) to 71 s (28 atoms, 60 k-points, 2 steps) on 16 vCPUs, summing to 2.2 min.", "Our DFT code, r²SCAN+U+rVV10 single point with band energies, 3 runs (14 atoms, spin-polarised): from 5 s (16 k-points, bands at 15 k-points) to 29 s (120 k-points, bands at 55 k-points) on 16 vCPUs, summing to 44 s.", "Our DFT code, r²SCAN+U+rVV10+SOC single point with band energies, 2 runs (14 atoms, 16 k-points): 29 s (bands at 15 k-points) and 49 s (with a search for the band edges over many further k-points) on 16 vCPUs (Intel Xeon).", "Together these used 91 vCPU-minutes."]}}